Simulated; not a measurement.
{"formula": "SnSe0.75Te0.25", "space_group": "Pnma", "property": "random alloy", "of": {"alloy": "SnSe1-xTex", "x": 0.25}, "method": {"name": "r²SCAN+rVV10 on a special quasirandom cell of 80 atoms, at 0 K and without the entropy of mixing; the gap is HSE06's without spin–orbit coupling, self-consistent on one k-point, plus what a dense mesh adds in the end members, and with degenerate band edges averaged", "program": "Our DFT code, and icet 4.0 for the arrangement", "known_error": "In our tests on 150 semiconductors to which it gave 1 to 4 eV, HSE06 missed the measured gap by 0.3 eV on average, and was up to about 1 eV too narrow in ionic ones; in 15 alloys, mostly of tetrahedral semiconductors, its bowing was 0.2 eV off on average."}, "notes": ["A point with no name holds a band edge of an end member, and in the alloy may lie on a valley's slope.", "The distances are means over each shared site's 3 nearest atoms.", "The formation energy is relative to grey Sn, trigonal Se and trigonal Te.", "Coordinates of k are in the reciprocal axes of the conventional cell."], "structure": {"cell": {"a": 11.716, "b": 4.193, "c": 4.651}, "sites": [["Sn", "4c", 0.1181, 0.25, 0.1112], [{"Se": 0.75, "Te": 0.25}, "4c", 0.3542, 0.25, 0.0109]], "relaxed_in": "r²SCAN+rVV10", "starting_structure": "one between the relaxed SnSe and SnTe, both begun in the structure of SnSe, which is a calculated one from the Materials Project"}, "values": {"band_gap_eV": 1.0, "band_gap_with_spin_orbit_eV": 0.95, "gap_type": "indirect", "valence_top_at": "near k = (0, 0, 0.33)", "conduction_bottom_at": "near k = (0, 0.32, 0)", "least_direct_gap_eV": 1.31, "gaps_to_the_conduction_edge_at_other_points_eV": {"Γ": 1.07, "near k = (0, 0.3, 0.24)": 1.22, "near k = (0, 0.43, 0.1)": 1.32, "near k = (0, 0, 0.37)": 1.38}, "bowing_at_this_x_eV": 0.16, "end_members_gaps_in_this_structure_eV": {"SnSe": 1.04, "SnTe": 0.47}, "mixing_energy_meV_per_atom": 9.6, "interaction_parameter_eV_per_shared_site": 0.102, "formation_energy_eV_per_atom": -0.417, "density_g_per_cm3": 6.1, "volume_Å3_per_atom": 28.56, "volume_above_vegards_law_percent": 0.6, "mean_nearest_neighbour_distances_Å": {"Sn–Se": 2.77, "Sn–Te": 2.95}}, "ground_state": {"method": "r²SCAN+rVV10", "program": "our DFT code", "energy_above_hull_meV_per_atom": 13}, "repeats": [{"of": "a random alloy's supercell", "report": ["VASP and our DFT code each calculated the alloy's cell and its end members' again in r²SCAN+rVV10, with the atoms held. The cell had fewer k-points than for its values, whose error the two codes share.", "VASP's mixing energy is 0.0 meV per atom lower, and its forces on the cell differ by up to 0.02 eV/Å.", "On those k-points the cell's gap is 0.84 eV in VASP, and 0.84 in our DFT code. HSE06 wasn't repeated."], "run_times": {"this_calculation": ["Our DFT code, r²SCAN+rVV10 single point with band energies (80 atoms, 1 k-point, bands at 2 k-points): 34 s on 16 vCPUs (AMD EPYC).", "Our DFT code, r²SCAN+rVV10 single point with band energies, 2 runs (8 atoms, bands at 2 k-points): 11 s (192 k-points) and 13 s (168 k-points) on 4 vCPUs (AMD EPYC)."]}}], "notes_on_the_results": {"notes": ["The gap with spin–orbit coupling is HSE06's, less the 0.05 eV that the coupling takes from r²SCAN+rVV10's gap in this cell.", "The bowing is of the gap from near k = (0, 0, 0.33) to near k = (0, 0.32, 0), which is 1.04 eV in SnSe and 1.02 in SnTe.", "Among measured and predicted phases the hull is of SnSe (Pnma) and SnTe (Fm-3m), and lies 3 meV per atom below the end members in this structure, from which the mixing energy is taken.", "The structure is the supercell's average, in SnSe's symmetry, and the atoms lie up to 0.19 Å from its sites. A learned potential took the relaxation's first steps, and DFT finished it.", "Another structure of this formula, one from the Materials Project in space group Pm, lies 2 meV per atom above the crystal, which counts as a tie, and has nearly the same volume."]}, "run_times": {"this_property": ["Our DFT code, r²SCAN+rVV10 single point, 2 runs (8 atoms): 6 s (32 k-points) and 21 s (40 k-points, spin-polarised) on 4 vCPUs (Intel Xeon).", "Our DFT code, r²SCAN+rVV10 relaxation (8 atoms, 40 k-points, 9 steps): 10 s on 4 vCPUs (AMD EPYC).", "Our DFT code, r²SCAN+rVV10 relaxation (8 atoms, 192 k-points, 8 steps): 10 s on 16 vCPUs (AMD EPYC).", "Our DFT code, r²SCAN+rVV10 single point with band energies, 2 runs: 4 s (8 atoms, 48 k-points, bands at 84 k-points) and 90 s (80 atoms, 1 k-point, bands at 9 k-points) on 16 vCPUs.", "Our DFT code, r²SCAN+rVV10 single point with band energies, 5 runs (8 atoms): from 7 s (48 k-points, bands at 6 k-points) to 28 s (48 k-points, bands at 37 k-points) on 4 vCPUs (Intel Xeon), summing to 62 s.", "Our DFT code, r²SCAN+rVV10+SOC single point with band energies (8 atoms, 32 k-points, bands at 14 k-points): 5 s on 16 vCPUs (AMD EPYC).", "Our DFT code, r²SCAN+rVV10+SOC single point with band energies, 2 runs (8 atoms, 10 k-points, bands at 8 k-points): 22 to 24 s each on 4 vCPUs (Intel Xeon).", "The learned potential PET-MAD, first guess at the structure, which DFT may not use (8 atoms): 16 s on 4 vCPUs (AMD EPYC).", "Our DFT code, r²SCAN+rVV10 single point, 5 runs (8 atoms): from 6 s (50 k-points, light settings) to 13 s (80 k-points) on 4 vCPUs (AMD EPYC), summing to 49 s.", "Our DFT code, r²SCAN+rVV10 relaxation, 3 runs: from 13 s (8 atoms, 72 k-points, 9 steps) to 2.6 min (80 atoms, 2×2×2 k-mesh, 7 steps) on 16 vCPUs (AMD EPYC), summing to 3.1 min.", "Our DFT code, r²SCAN+rVV10 single point with band energies (8 atoms, 100 k-points, bands at 121 k-points): 9 s on 16 vCPUs (AMD EPYC).", "Our DFT code, r²SCAN+rVV10 single point with band energies, 3 runs (8 atoms, 100 k-points): from 8 s to 11 s (both of those: bands at 10 k-points) on 4 vCPUs (AMD EPYC), summing to 28 s.", "The learned potential PET-MAD, relaxations of the shaken end members, with the choice of their supercell (80 atoms): 45 s on 4 vCPUs (AMD EPYC).", "Our DFT code, HSE06 single point with band energies, 4 runs (8 atoms, bands at 8 k-points): from 34 s to 91 s (both of those: 72 k-points) on 16 vCPUs (Intel Xeon), summing to 3.7 min.", "icet and the learned potential PET-MAD, search for a special quasirandom structure, and its relaxation to start DFT from (80 atoms): 44 s on 4 vCPUs (AMD EPYC).", "Our DFT code, HSE06 single point with unfolded bands (80 atoms, 1 k-point, bands at 5 k-points): 34 min on 32 vCPUs (AMD EPYC).", "Our DFT code, HSE06 single point with unfolded bands (80 atoms, 1 k-point, bands at 2 k-points): 55 min on 60 vCPUs (Intel Xeon).", "Our DFT code, r²SCAN+rVV10+SOC single point with band energies (80 atoms, 1 k-point, bands at 2 k-points): 1.9 min on 16 vCPUs (AMD EPYC).", "Together these used 77 vCPU-hours.", "Of these, the runs added for a random alloy's supercell (methods run: r²SCAN+rVV10, a learned potential, HSE06, r²SCAN+rVV10+SOC) used 77 vCPU-hours.", "A calculation may also rest on runs that weren't added for it.", "Its runs, timed or not, include those on its pure end members."]}}